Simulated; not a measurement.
{"formula": "Zn2GeS4", "space_group": "I-42m", "property": "phonon spectrum", "method": {"name": "harmonic phonons by finite displacements in r²SCAN", "program": "The DFT code for the forces and phonopy 4.13 for the interpolation, with our own scripts for the force constants and sums", "known_error": "In our tests of r²SCAN on insulators without moments, the highest optical frequency at Γ, without any longitudinal shift, was typically 1.3% from the measured one (91 crystals) and the entropy at 298 K 1.2% (62), with nine in ten within about 6 and 4%, but one soft polar mode was 30% too low."}, "notes": ["The force constants are from frozen waves at 4 distinct wavevectors, on a superlattice that is at least 10 Å across.", "The LO–TO splitting is from Born charges and ε∞ found by perturbation theory with r²SCAN.", "The optical frequencies at Γ are without the shift of the longitudinal modes.", "The sums over the modes are given whether or not the crystal survives to each temperature, and leave out anharmonicity and thermal expansion.", "An instability between the calculated wavevectors could be missed, as could a weak one to a uniform strain.", "The Debye temperature is that of a Debye spectrum with the same mean frequency, and can lie far from the usual one, which rests on the sound waves.", "The dispersion's lines are in the reciprocal axes of the conventional cell, and run from Γ up to the wave that doubles the primitive cell. A point with * is interpolated, which is least sure for the lowest branches, and can make a real mode imaginary. At ζ = 0 the longitudinal modes have their shift for that direction.", "Wavevectors q are in the reciprocal axes of the conventional cell.", "The remaining notes are on the crystal's structure and ground state.", "The gap in r²SCAN is typically 20 to 30% too narrow, by our tests."], "structure": {"cell": {"a": 5.456, "c": 9.988}, "sites": [["Zn", "4d", 0, 0.5, 0.25], ["Ge", "2a", 0, 0, 0], ["S", "8i", 0.2445, 0.2445, 0.1179]], "relaxed_in": "r²SCAN", "starting_structure": "a calculated one from the Materials Project"}, "values": {"has_imaginary_modes": false, "highest_frequency_cm-1": 412, "optical_frequencies_at_gamma_cm-1": [103, 105, 105, 128, 128, 189, 223, 231, 250, 250, 298, 302, 302, 345, 368, 370, 392, 392], "highest_longitudinal_frequency_at_gamma_cm-1": 412, "frequencies_at_zone_boundary_cm-1": {"q = (1/2, 0, 1/2)": [57, 79, 93, 96, 111, 112, 116, 128, 174, 222, 229, 239, 242, 296, 314, 332, 334, 369, 379, 398, 405], "q = (1/2, 1/2, 0)": [61, 71, 85, 90, 92, 113, 117, 134, 189, 224, 236, 236, 249, 286, 310, 325, 338, 370, 383, 397, 397], "q = (0, 0, 1)": [80, 80, 88, 96, 96, 118, 118, 123, 155, 205, 246, 246, 265, 303, 314, 314, 333, 371, 395, 395, 405]}, "dispersion_cm-1": {"(ζ, 0, 0)": {"ζ = 0": [0, 0, 0, 103, 105, 110, 128, 128, 189, 223, 231, 250, 251, 298, 302, 336, 345, 368, 371, 392, 412], "ζ = 1/4*": [42, 48, 59, 100, 101, 115, 124, 124, 187, 221, 231, 245, 247, 297, 305, 338, 341, 369, 373, 394, 409], "ζ = 1/2*": [71, 80, 83, 93, 108, 114, 116, 127, 177, 224, 224, 241, 244, 296, 310, 329, 341, 369, 379, 399, 403], "ζ = 3/4*": [83, 85, 85, 98, 99, 114, 114, 129, 161, 211, 239, 245, 255, 300, 314, 317, 337, 370, 389, 398, 403], "ζ = 1": [80, 80, 88, 96, 96, 118, 118, 123, 155, 205, 246, 246, 265, 303, 314, 314, 333, 371, 395, 395, 405]}, "(ζ, ζ, 0)": {"ζ = 0": [0, 0, 0, 103, 105, 110, 128, 128, 189, 223, 231, 250, 251, 298, 302, 336, 345, 368, 371, 392, 412], "ζ = 1/8*": [29, 36, 45, 100, 105, 111, 125, 126, 189, 222, 231, 246, 249, 297, 303, 337, 343, 368, 372, 393, 410], "ζ = 1/4*": [51, 66, 79, 93, 99, 115, 120, 121, 188, 221, 236, 239, 246, 294, 305, 338, 339, 368, 375, 395, 406], "ζ = 3/8*": [60, 81, 84, 89, 92, 113, 117, 128, 188, 222, 236, 240, 245, 288, 308, 330, 338, 369, 380, 397, 400], "ζ = 1/2": [61, 71, 85, 90, 92, 113, 117, 134, 189, 224, 236, 236, 249, 286, 310, 325, 338, 370, 383, 397, 397]}, "(0, 0, ζ)": {"ζ = 0": [0, 0, 0, 103, 105, 105, 128, 128, 195, 223, 250, 250, 257, 298, 302, 302, 345, 368, 392, 392, 407], "ζ = 1/4*": [27, 27, 41, 101, 104, 104, 127, 127, 190, 220, 250, 250, 258, 298, 304, 304, 344, 369, 392, 392, 406], "ζ = 1/2*": [52, 52, 78, 97, 101, 101, 124, 124, 179, 214, 248, 248, 261, 299, 309, 309, 340, 370, 393, 393, 406], "ζ = 3/4*": [72, 72, 91, 98, 98, 108, 120, 120, 165, 208, 247, 247, 264, 302, 312, 312, 336, 371, 394, 394, 405], "ζ = 1": [80, 80, 88, 96, 96, 118, 118, 123, 155, 205, 246, 246, 265, 303, 314, 314, 333, 371, 395, 395, 405]}}, "density_of_states": {"bin_width_cm-1": 25, "percent_of_modes": [0, 1, 6, 12, 14, 4, 1, 4, 4, 14, 1, 5, 6, 8, 5, 10, 4]}, "mean_frequency_cm-1": 224, "mean_frequency_by_element_cm-1": {"Zn": 146, "Ge": 213, "S": 266}, "debye_temperature_of_the_mean_frequency_K": 431, "widest_gap_cm-1": 23, "branch_groups": [{"branches": 8, "range_cm-1": [0, 134], "kinetic_energy_percent": {"Zn": 52, "S": 32, "Ge": 17}}, {"branches": 1, "range_cm-1": [155, 195], "kinetic_energy_percent": {"Ge": 51, "S": 32, "Zn": 17}}, {"branches": 4, "range_cm-1": [205, 265], "kinetic_energy_percent": {"S": 68, "Zn": 27}}, {"branches": 4, "range_cm-1": [286, 345], "kinetic_energy_percent": {"S": 85, "Zn": 14}}, {"branches": 4, "range_cm-1": [368, 412], "kinetic_energy_percent": {"S": 77, "Ge": 22}}], "zero_point_energy_meV_per_atom": 41.7, "vibrational_free_energy_meV_per_atom": {"50 K": 41, "100 K": 38, "200 K": 23, "298 K": -2, "600 K": -120, "1000 K": -334}, "vibrational_entropy_J_per_K_mol_atoms": {"50 K": 2.9, "100 K": 9.0, "200 K": 20.2, "298 K": 28.6, "600 K": 45.0, "1000 K": 57.5}, "isochoric_heat_capacity_J_per_K_mol_atoms": {"50 K": 5.7, "100 K": 12.4, "200 K": 19.6, "298 K": 22.2, "600 K": 24.2, "1000 K": 24.7}, "isochoric_specific_heat_at_298_K_J_per_g_K": 0.469, "mean_on_site_force_constant_N_per_m": {"Zn": 108, "Ge": 267, "S": 155}, "rms_displacement_along_one_axis_at_298_K_Å": {"Zn": 0.107, "Ge": 0.091, "S": 0.099}, "rms_displacement_along_one_axis_at_0_K_Å": {"Zn": 0.048, "Ge": 0.041, "S": 0.052}, "rms_displacement_by_axis_at_298_K_Å": {"Zn": {"c": 0.111, "perpendicular to c": 0.105}, "Ge": {"c": 0.084, "perpendicular to c": 0.094}, "S": {"c": 0.102, "perpendicular to c": 0.097}}}, "ground_state": {"method": "r²SCAN", "program": "dft", "energy_above_hull_meV_per_atom": 7, "magnetic_order": "none"}, "notes_on_the_results": {"notes": ["The zone's boundary is listed only where a wave doubles the cell. The softest mode there has 44% of its kinetic energy on Zn, 31% on S and 25% on Ge."]}, "run_times": {"this_property": ["r²SCAN single point, 30 runs: from 9 s (7 atoms, 128 k-points) to 47 s (14 atoms, 64 k-points) on 4 vCPUs (AMD EPYC), summing to 11 min.", "r²SCAN DFPT permittivity and Born charges with their ground state (7 atoms, 5×5×5 k-mesh, further k-points of its own for the field's response): 35 s on 4 vCPUs (Intel Xeon Platinum 8259CL).", "phonopy, phonon spectrum and thermal properties from given force constants (7 atoms): 2 s on 4 vCPUs (AMD EPYC).", "phonopy, phonon density of states from given force constants (7 atoms): 1 s on 4 vCPUs (AMD EPYC).", "phonopy, phonon dispersion from given force constants (7 atoms): 1 s on 4 vCPUs (AMD EPYC).", "Together these used 46 vCPU-minutes."]}}